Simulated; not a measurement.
{"formula": "Rb2Gd4Ag4S9", "space_group": "C2/m", "property": "electric field gradients and quadrupole couplings", "method": {"name": "r²SCAN", "program": "dft", "known_error": "In our tests on 74 crystals, none a known magnet or with a U, 83 quadrupole couplings lay typically 10% from the measured ones, but small ones can be far off, and in four salts with nearly degenerate d orbitals Fe's Mössbauer splittings were mostly 1.6 to 3 times too large."}, "notes": ["The gradients are for atoms at rest. Vzz is the tensor's principal value of largest size. A coupling is the size of eQVzz/h, for the isotope's tabulated quadrupole moment Q (Stone, IAEA, INDC(NDS)-0833, 2021). A site's number counts its element's sites in the structure's order.", "Spin–orbit coupling is left out, which can move the gradients at and beside Gd. In our tests it moved some heavy elements' by next to nothing, and Bi's in Bi₂Se₃ by over half.", "The gradient at Gd1 and Gd2 is less sure than the known error says: in our tests on three metals, Gd's was 0.4 to 1.6 times the measured one.", "The gradients are those of the magnetic state, whose order, uneven filling of the orbitals or slight distortion can give a site a gradient or an asymmetry that the structure's symmetry forbids. Where it makes a site's atoms differ, the largest is given. An NQR line leaves out the hyperfine field of that order, which would split it.", "The remaining notes are on the crystal's structure and ground state.", "The gap in r²SCAN is typically 20 to 30% too narrow, by our tests.", "r²SCAN can choose the wrong magnetic order, or give one to a crystal that really has none."], "caution": "Some of these results are doubtful; see the notes after them.", "values": {"sites": {"Rb": {"Vzz_1e21_V_per_m2": -2.15, "asymmetry": 0.51, "Vzz_axis": "at 48° to its shortest bond (to S)", "isotope": "87Rb", "quadrupole_coupling_size_MHz": 6.95, "highest_NQR_line_MHz": 3.62}, "Ag1": {"Vzz_1e21_V_per_m2": -3.96, "asymmetry": 0.89}, "Ag2": {"Vzz_1e21_V_per_m2": 5.68, "asymmetry": 0.21}, "Gd1": {"Vzz_1e21_V_per_m2": 3.83, "asymmetry": 0.95, "isotope": "155Gd", "quadrupole_coupling_size_MHz": 118, "highest_NQR_line_MHz": 67.1}, "Gd2": {"Vzz_1e21_V_per_m2": 6.01, "asymmetry": 0.69, "isotope": "155Gd", "quadrupole_coupling_size_MHz": 185, "highest_NQR_line_MHz": 99.4}, "S1": {"Vzz_1e21_V_per_m2": -3.03, "asymmetry": 0.57, "isotope": "33S", "quadrupole_coupling_size_MHz": 5.08, "highest_NQR_line_MHz": 2.68}, "S2": {"Vzz_1e21_V_per_m2": -4.81, "asymmetry": 0.74, "isotope": "33S", "quadrupole_coupling_size_MHz": 8.07, "highest_NQR_line_MHz": 4.39}, "S3": {"Vzz_1e21_V_per_m2": 3.82, "asymmetry": 0.18, "isotope": "33S", "quadrupole_coupling_size_MHz": 6.41, "highest_NQR_line_MHz": 3.22}, "S4": {"Vzz_1e21_V_per_m2": 3.57, "asymmetry": 0.94, "isotope": "33S", "quadrupole_coupling_size_MHz": 5.99, "highest_NQR_line_MHz": 3.41}, "S5": {"Vzz_1e21_V_per_m2": 9.07, "asymmetry": 0.27, "isotope": "33S", "quadrupole_coupling_size_MHz": 15.2, "highest_NQR_line_MHz": 7.7}}}, "structure": {"cell": {"a": 14.434, "b": 4.137, "c": 16.456, "beta": 109.44}, "sites": [["Rb", "4i", 0.033, 0, 0.772], ["Ag", "4i", 0.2443, 0, 0.2266], ["Ag", "4i", 0.4359, 0, 0.5488], ["Gd", "4i", 0.2347, 0, 0.6076], ["Gd", "4i", 0.3483, 0, 0.9457], ["S", "2a", 0, 0, 0], ["S", "4i", 0.1522, 0, 0.4264], ["S", "4i", 0.2898, 0, 0.0923], ["S", "4i", 0.3578, 0, 0.7798], ["S", "4i", 0.3826, 0, 0.3714]], "relaxed_in": "r²SCAN", "starting_structure": "a guess, made by putting other elements into another crystal's structure, and relaxing or resizing it with learned potentials"}, "ground_state": {"method": "r²SCAN", "program": "dft", "energy_above_hull_meV_per_atom": 10, "magnetic_order": "antiferromagnetic"}, "notes_on_the_results": {"notes": ["Where the asymmetry is near 1, Vzz's sign and axis say little."]}, "run_times": {"this_property": ["r²SCAN single point with electric field gradients (19 atoms, 108 k-points, spin-polarised): 3.8 min on 16 vCPUs (Intel Xeon)."]}}